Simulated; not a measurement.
{"formula": "LaNiScS3", "space_group": "P2_1/m", "property": "magnetic ground state among collinear orders", "method": {"name": "r²SCAN", "program": "dft", "known_error": "On metals of V to Ni other than oxides and halides in our tests, it told rightly whether a magnet has a net moment or is an antiferromagnet in 82 of 96, made strong magnets' net moments 14% too large on average, and gave moments to 13 of 22 that have no magnetic order. Its competing phases and elements may have used any of our builds. Put on one zero, their energies agreed within 0.13 meV per atom in nine of ten, but about one magnetic run in fifty ended in another state."}, "notes": ["The moments are spins alone, and a site's is that within a sphere whose radius is about 0.4 of its atom's shortest bond.", "Plain r²SCAN's moments in the antiferromagnetic metals that we tested were about right where the measured ones are large, but 1 to 2 μB too high where those are about 2 μB or less. Plain r²SCAN also gives moments, small or large, to many metals that have no magnetic order."], "caution": "Some of these results are doubtful; see the notes after them.", "structure": {"cell": {"a": 7.797, "b": 3.782, "c": 8.304, "beta": 104.5}, "sites": [["La", "2e", 0.1908, 0.25, 0.2475], ["Ni", "2e", 0.0932, 0.25, 0.5912], ["Sc", "2e", 0.677, 0.25, 0.1691], ["S", "2e", 0.1052, 0.25, 0.8648], ["S", "2e", 0.5601, 0.25, 0.84], ["S", "2e", 0.7812, 0.25, 0.4793]], "relaxed_in": "r²SCAN", "starting_structure": "a calculated one from the Alexandria database"}, "values": {"magnetic_order": "antiferromagnetic", "kind_of_order_is_decided_in_this_method": false, "net_moment_μB_per_formula_unit": 0.0, "site_moments_μB": {"Ni": [0.17, -0.17]}, "list_of_orders": [{"order": "the ground state's order (spins opposed in none of the Ni–Ni pairs at 7.13 Å and all at 7.53 Å)", "energy_meV_per_magnetic_atom": -3.3}, {"order": "parallel spins", "energy_meV_per_magnetic_atom": -3.0}, {"order": "spins opposed in all of the Ni–Ni pairs at 7.13 Å and none at 7.53 Å", "energy_meV_per_magnetic_atom": -2.4}, {"order": "no moments", "energy_meV_per_magnetic_atom": 0}]}, "ground_state": {"method": "r²SCAN", "program": "dft", "energy_above_hull_meV_per_atom": 83}, "notes_on_the_results": {"notes": ["By their coarse meshes of k-points, the list's energies can be several meV off.", "The magnetic order is undecided, since the lowest states are too close to rank with confidence. The values are for one of them. Spins are parallel out to 7.14 Å, and opposed in all of the Ni–Ni pairs at 7.53 Å and in none at 7.56 Å. The spins form (001) layers 1.5 to 6.6 Å apart, two up and two down. DFT often gives a metal weak moments that the real one lacks, so this one's may not be real.", "This is the lowest state found from ten collinear starts. The list's distances and energies, per Ni, are from rougher runs with fewer k-points, on the structure relaxed from parallel spins. With the two compared states relaxed and with the full k-points, this state lies 0.2 meV per Ni below parallel spins."]}}